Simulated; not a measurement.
{"formula": "MgMnF4", "space_group": "C2/c", "property": "dielectric response", "method": {"name": "r²SCAN+U (U = 1.7 eV on Mn) finite displacements for the vibrations and the Born charges, by forces and Berry phases, and HSE06 perturbation theory for the electronic permittivity, at 0 K, in its magnetic order", "program": "dft", "known_error": "In our tests of this method on magnetic insulators in which HSE06 gave a value, most of them with a U, the electronic permittivity was typically 5% from the measured one (12 crystals, whose mean errors reached 10%), and the static one typically 7% (15, many measured at room temperature, whose mean errors reached 21%)."}, "notes": ["Perturbation theory here doesn't take r²SCAN with spin, so the electronic permittivity is HSE06's, on the same structure.", "The indices and the reflectance, at normal incidence, hold well below the gap and above the vibrations, and the polarisability is by Clausius and Mossotti's relation. A single permittivity is a mean over directions, and the single index and the reflectance follow from the mean electronic permittivity. The principal indices are listed lowest first, and the birefringence is their spread.", "Tensors have x along a and y in the plane of a and b, and a Born tensor is that of the atom at its site's listed position, with a row for each direction of the field. An element's sites are numbered in the structure's order.", "The listed frequencies are harmonic, at Γ and transverse, with each degenerate set given once. Stability away from Γ wasn't calculated.", "The remaining notes are on the crystal's structure and ground state.", "In our tests on five chlorides and bromides, the gap in r²SCAN with a U was up to 1.5 eV too narrow. We have tested no fluoride, whose gap may be several eV too narrow.", "r²SCAN+U can choose the wrong magnetic order, or give one to a crystal that really has none."], "caution": "The crystal's structure or ground state is in some doubt; see the notes after the results.", "values": {"static_permittivity": 8.22, "electronic_permittivity": 2.15, "ionic_permittivity": 6.06, "refractive_index": 1.47, "principal_refractive_indices": [1.456, 1.467, 1.479], "birefringence": 0.022, "reflectance_below_the_gap": 0.036, "electronic_polarisability_Å3_per_formula_unit": 4.54, "static_permittivity_tensor": [[7.93, 0, 0.66], [0, 9.12, 0], [0.66, 0, 7.6]], "electronic_permittivity_tensor": [[2.15, 0, 0.03], [0, 2.15, 0], [0.03, 0, 2.16]], "born_charges_e": [{"site": "Mg", "mean": 2.08, "tensor": [[2.12, 0, -0.1], [0, 2.04, 0], [-0.09, 0, 2.07]]}, {"site": "Mn", "mean": 2.32, "tensor": [[2.27, 0, 0.23], [0, 2.32, 0], [0.22, 0, 2.37]]}, {"site": "F1", "mean": -1.1, "tensor": [[-1.25, -0.02, -0.03], [-0.04, -1.09, 0.2], [-0.02, 0.21, -0.97]]}, {"site": "F2", "mean": -1.1, "tensor": [[-0.94, -0.02, -0.03], [-0.07, -1.09, -0.19], [-0.04, -0.18, -1.25]]}], "infrared_active_frequencies_cm-1": [123, 126, 165, 195, 240, 245, 282, 299, 332, 335, 395, 406, 421, 435, 439], "permittivity_that_each_adds": [1.17, 1.34, 0.92, 0.0, 0.25, 0.21, 0.24, 0.13, 0.15, 0.61, 0.52, 0.03, 0.1, 0.01, 0.4], "other_optical_frequencies_cm-1": [122, 125, 168, 195, 207, 207, 243, 246, 295, 297, 312, 349, 365, 371, 419, 445, 472, 489], "highest_polar_longitudinal_frequency_cm-1": 581}, "measured": ["Measured on MgMnF4 (phase not stated): refractive index 1.452 (at 589 nm, greatest principal value).", "Measured on MgMnF4 (phase not stated): refractive index 1.42 (at 589 nm, middle principal value)."], "structure": {"cell": {"a": 6.903, "b": 10.793, "c": 4.961, "beta": 132.11}, "sites": [["Mg", "4e", 0, 0.0874, 0.25], ["Mn", "4e", 0, 0.6497, 0.25], ["F", "8f", 0.1708, 0.206, 0.1705], ["F", "8f", 0.2359, 0.039, 0.7742]], "relaxed_in": "r²SCAN+U (U = 1.7 eV on Mn)", "starting_structure": "a calculated one from the Alexandria database"}, "ground_state": {"method": "r²SCAN+U", "program": "dft", "energy_above_hull_meV_per_atom": 38, "magnetic_order": "antiferromagnetic", "kind_of_order_is_decided_in_this_method": false}, "notes_on_the_results": {"notes": ["Of the 6.06 that the ions add to the mean permittivity, 1.34 comes from the vibration at 126 cm⁻¹ (kinetic energy 68% F and 31% Mn), 1.17 from that at 123 cm⁻¹ (78% F and 21% Mn) and 0.92 from that at 165 cm⁻¹ (84% F). The polar vibrations' mean frequency, weighted by what each adds and taken over inverse squares, is 166 cm⁻¹.", "The lowest optical vibration's kinetic energy is 76% Mn and 22% F, and the highest one's 78% F and 21% Mg.", "The structure's symmetry forbids piezoelectricity.", "For comparison, the crystal was relaxed again and calculated wholly in PBEsol, with a U of 3.9 eV on Mn. Its volume there is 0.9% larger. Its gap on the k-mesh is then 4.18 eV. That gives a mean electronic permittivity of 2.32 and a static one of 8.78, with the lowest vibration at 118 cm⁻¹. That relaxation, and any run in PBEsol with phonons or Berry phases, count in this record's times, but not in its values.", "The remaining notes are on the crystal's structure and ground state.", "Another structure of this formula, one from Alexandria in space group P2_1/c, lies 31 meV per atom below the crystal.", "The magnetic order is undecided, since the lowest states are too close to rank with confidence.", "The gap depends on the order: in r²SCAN+U and on the same k-points, another state, with a net moment of 5.0 μB per formula unit, has a gap that is 0.34 eV narrower."]}, "run_times": {"this_property": ["r²SCAN+U finite-difference Γ-point phonons with their ground state (24 atoms, 48 k-points, spin-polarised): 4.2 min on 16 vCPUs (Intel Xeon).", "r²SCAN+U single point with Berry-phase polarisation, 19 runs (24 atoms, 75 k-points, spin-polarised): 13 to 55 s each on 16 vCPUs, summing to 9.1 min.", "HSE06 single point (24 atoms, 12 k-points, spin-polarised): 16 s on 16 vCPUs (AMD EPYC).", "HSE06 DFPT permittivity and Born charges with their ground state (24 atoms, 12 k-points, further k-points of its own for the field's response, spin-polarised): 3.5 min on 16 vCPUs (AMD EPYC).", "PBEsol+U single point (24 atoms, 48 k-points, spin-polarised): 22 s on 4 vCPUs (Intel Xeon).", "PBEsol+U single point (24 atoms, 144 k-points, spin-polarised): 17 s on 16 vCPUs (Intel Xeon).", "PBEsol+U relaxation (24 atoms, 48 k-points, spin-polarised, 6 steps): 13 s on 16 vCPUs (Intel Xeon).", "PBEsol+U single point with band energies, 2 runs (24 atoms, 144 k-points, spin-polarised): 9 s (bands at 25 k-points) and 39 s (bands at 109 k-points) on 16 vCPUs.", "PBEsol+U DFPT Γ-point phonons, permittivity and Born charges with their ground state (24 atoms, 48 k-points, further k-points of its own for the field's response, spin-polarised): 89 s on 16 vCPUs (AMD EPYC).", "Together these used 5.3 vCPU-hours."]}}